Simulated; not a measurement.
{"formula": "Ag4Zn", "space_group": "R-3m", "property": "orbital make-up of the electronic states", "method": {"name": "r²SCAN, with Löwdin's projections of the states", "program": "our DFT code", "known_error": "In our tests on 61 crystals, our DFT code and VASP agreed within 0.05 eV on a centre and 1 point on a share nine times in ten, but another choice of orbitals often changes a share by 10 to 60% of itself, and typically moves a centre by 0.1 eV, or by 0.3 for an early metal's d and 0.7 for a metal's p."}, "notes": ["Our DFT code projects the states on free atoms' orbitals, made orthogonal by Löwdin's method, and our own script averages over energy, so counts and shares are approximate.", "A shell's centre is the mean energy of the middle 80% of its filled states, over all its element's atoms, and its marks are the means around their 10% and 90% points. Its count includes its share of the bonds, so a formally empty shell has one too.", "In our tests against measurement (in arXiv:1505.05245 and arXiv:2007.11150), r²SCAN put the d states of Zn and Cd 1.6 to 3.2 eV too high.", "Energies are from the Fermi level, and states are counted down to −12 eV, or −17 for Zn 3d. A shell may have gaps between its marks, so its centre is a mean and needn't be a level. Weight in a distant band can pull a mark far out, and the centre too.", "Densities of states are of both spins, and are converged to about 5%, except beside narrow peaks and in dips. Those at the Fermi level are averaged over about 0.1 eV, so beside a steep edge they take in its tail."], "caution": "Some of these results are doubtful; see the notes after them.", "structure": {"cell": {"a": 2.89, "c": 34.607}, "sites": [["Ag", "6c", 0, 0, 0.2011], ["Ag", "6c", 0, 0, 0.3965], ["Zn", "3a", 0, 0, 0]], "relaxed_in": "r²SCAN", "starting_structure": "a calculated one from the Alexandria database"}, "values": {"filled_shells": {"Ag 4d": {"electrons_per_atom": 9.9, "centre_eV": -4.9, "lower_mark_eV": -6.3, "upper_mark_eV": -3.5}, "Zn 3d": {"electrons_per_atom": 10.0, "centre_eV": -7.79, "lower_mark_eV": -8.1, "upper_mark_eV": -7.1}}, "states_at_the_fermi_level_per_eV_per_atom": 0.24, "mean_states_per_eV_per_atom_in_ranges_from_the_fermi_level": {"−1.5 to 0 eV": 0.25, "−0.3 to 0 eV": 0.24, "0 to 0.3 eV": 0.26, "0 to 1.5 eV": 0.25}, "shares_at_the_fermi_level_percent": {"Ag 4d": 12, "the rest": 88}, "states_at_the_fermi_level_per_eV_per_atom_of_its_element": {"Ag 4d": 0.035, "Zn 3d": 0.005}}, "ground_state": {"method": "r²SCAN", "program": "our DFT code", "energy_above_hull_meV_per_atom": 19, "magnetic_order": "none"}, "notes_on_the_results": {"notes": ["Within 1.5 eV of the Fermi level the density of states, per eV and atom and averaged over about 0.1 eV, is highest (0.29) at +0.85 eV. Within 1.5 eV of the Fermi level it is lowest (0.23) at +1.30 eV.", "The rest of the states lies in shells that aren't named, such as most elements' outer s, or in no orbital, as between the atoms. At the Fermi level it is so large that the named shells are a poor description. Most metals' empty p shells aren't projected on, so their neighbours' counts and shares take in part of that weight."]}, "run_times": {"this_property": ["Our DFT code, r²SCAN single point with density of states (5 atoms, 14×14×14 k-mesh, 26×26×26 k-mesh for the density of states): 52 s on 16 vCPUs (Intel Xeon)."]}}